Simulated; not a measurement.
{"formula": "K2CoSiO4", "space_group": "Pca2_1", "property": "band gap", "method": {"name": "HSE06, without phonons or spin–orbit coupling", "program": "dft", "known_error": "In our tests on 44 magnetic insulators of 3d metals, HSE06 missed the measured gap, mostly an edge of absorption, by 0.7 eV on average, and was usually too wide."}, "notes": ["Excitations within a partly filled d shell can absorb light far below this gap.", "The remaining notes are on the crystal's structure and ground state.", "r²SCAN+U can choose the wrong magnetic order, or give one to a crystal that really has none."], "caution": "The crystal's structure or ground state is in some doubt; see the notes after the results.", "values": {"band_gap_eV": 4.42, "gap_type": "direct", "valence_top_at": "Γ", "conduction_bottom_at": "Γ", "least_direct_gap_eV": 4.42, "sizes_of_the_largest_moments_within_atomic_spheres_μB": {"Co": 2.51}}, "structure": {"cell": {"a": 10.876, "b": 5.418, "c": 15.719}, "sites": [["K", "4a", 0.0151, 0.0061, 0], ["K", "4a", 0.0161, 0.504, 0.3761], ["K", "4a", 0.2341, 0.0612, 0.6242], ["K", "4a", 0.2387, 0.5565, 0.756], ["Co", "4a", 0.0096, 0.0078, 0.2494], ["Co", "4a", 0.2408, 0.5425, 0.5023], ["Si", "4a", 0.0076, 0.5094, 0.1271], ["Si", "4a", 0.2345, 0.0372, 0.8732], ["O", "4a", 0.0118, 0.784, 0.6482], ["O", "4a", 0.0269, 0.3325, 0.7129], ["O", "4a", 0.0818, 0.4175, 0.5471], ["O", "4a", 0.1044, 0.9116, 0.8428], ["O", "4a", 0.1504, 0.5728, 0.1011], ["O", "4a", 0.1773, 0.0723, 0.2899], ["O", "4a", 0.2025, 0.8552, 0.4441], ["O", "4a", 0.2045, 0.3066, 0.9152]], "relaxed_in": "r²SCAN+U (U = 2.3 eV on Co)", "starting_structure": "a calculated one from the Materials Project"}, "ground_state": {"method": "r²SCAN+U", "program": "dft", "energy_above_hull_meV_per_atom": 0, "band_gap_eV": 3.6, "magnetic_order": "antiferromagnetic", "kind_of_order_is_decided_in_this_method": false}, "notes_on_the_results": {"notes": ["The remaining notes are on the crystal's structure and ground state.", "The magnetic order is undecided, since the lowest states are too close to rank with confidence."]}, "run_times": {"this_property": ["HSE06 single point with band energies (64 atoms, 6 k-points, bands at 6 k-points, spin-polarised): 3.4 min on 32 vCPUs (Intel Xeon)."]}}